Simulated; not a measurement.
{"formula": "In3SiF7", "space_group": "Cm", "property": "phonon spectrum", "method": {"name": "harmonic phonons by finite displacements in r²SCAN+rVV10", "program": "Our DFT code for the forces and phonopy 4.13 for the interpolation, with our own scripts for the force constants and sums", "known_error": "In our tests of r²SCAN, 11 of 136 crystals with a measured structure had an imaginary mode, and in 7 crystals whose lowest mode was at 20i to 73i cm⁻¹, VASP's lay within 9 cm⁻¹ of it."}, "notes": ["The force constants are from frozen waves at 6 distinct wavevectors, on a superlattice that is at least 10 Å across.", "The LO–TO splitting is from Born charges and ε∞ found by perturbation theory in our DFT code with r²SCAN.", "The optical frequencies at Γ are without the shift of the longitudinal modes.", "The zone's boundary is listed only where a wave doubles the cell.", "The dispersion's lines are in the reciprocal axes of the conventional cell, and run from Γ up to the wave that doubles the primitive cell. A point with * is interpolated, which is least sure for the lowest branches, and can make a real mode imaginary. At ζ = 0 the longitudinal modes have their shift for that direction.", "A negative frequency is an imaginary one.", "Wavevectors q are in the reciprocal axes of the conventional cell.", "The remaining notes are on the crystal's structure and ground state.", "The gap of a halide in r²SCAN+rVV10 is typically 25 to 35% too narrow, by our tests."], "caution": "Some of these results are doubtful; see the notes after them.", "values": {"has_imaginary_modes": true, "most_imaginary_frequency_cm-1": -56, "most_imaginary_at": "Γ", "highest_frequency_cm-1": 763, "optical_frequencies_at_gamma_cm-1": [-56, 41, 46, 54, 61, 67, 71, 75, 83, 89, 92, 123, 150, 200, 227, 245, 258, 258, 378, 382, 386, 439, 447, 460, 463, 465, 636, 701, 705, 708], "highest_longitudinal_frequency_at_gamma_cm-1": 763, "frequencies_at_zone_boundary_cm-1": {"q = (0, 0, 1/2)": [-33, 28, 29, 39, 44, 51, 53, 53, 70, 71, 80, 86, 92, 114, 126, 151, 201, 241, 254, 257, 277, 382, 384, 389, 449, 451, 463, 464, 467, 644, 699, 699, 762], "q = (1/2, 1/2, 1/2)": [-25, 14, 32, 39, 43, 51, 60, 63, 73, 76, 82, 86, 94, 108, 122, 151, 212, 232, 246, 260, 263, 377, 380, 387, 443, 447, 463, 465, 470, 636, 702, 707, 738], "q = (1, 0, 1/2)": [-24, -16, 29, 36, 43, 50, 56, 58, 59, 77, 84, 93, 94, 102, 119, 151, 209, 234, 239, 260, 267, 378, 379, 386, 450, 461, 463, 469, 474, 633, 705, 705, 717], "q = (1/2, 1/2, 0)": [-20, 30, 36, 43, 48, 56, 59, 64, 67, 80, 84, 89, 99, 110, 127, 151, 217, 225, 246, 259, 264, 377, 378, 384, 441, 458, 462, 463, 474, 636, 704, 711, 734], "q = (1, 0, 0)": [-7, 22, 27, 34, 37, 44, 52, 58, 64, 69, 76, 84, 95, 106, 120, 150, 209, 235, 247, 254, 262, 377, 378, 396, 446, 458, 461, 468, 471, 633, 705, 706, 720]}, "dispersion_cm-1": {"(ζ, 0, 0)": {"ζ = 0": [-56, 0, 0, 0, 41, 46, 54, 67, 70, 71, 75, 89, 92, 118, 147, 163, 200, 228, 245, 258, 258, 378, 382, 386, 439, 447, 461, 465, 471, 638, 705, 706, 749], "ζ = 1/2*": [-37, 25, 29, 43, 46, 47, 53, 64, 70, 74, 84, 91, 95, 109, 130, 156, 202, 238, 244, 258, 261, 376, 380, 387, 446, 453, 461, 467, 469, 636, 704, 712, 733], "ζ = 1": [-7, 22, 27, 34, 37, 44, 52, 58, 64, 69, 76, 84, 95, 106, 120, 150, 209, 235, 247, 254, 262, 377, 378, 396, 446, 458, 461, 468, 471, 633, 705, 706, 720]}, "(0, ζ, 0)": {"ζ = 0": [-55, 0, 0, 0, 43, 46, 55, 61, 70, 75, 83, 89, 92, 115, 123, 150, 227, 235, 246, 258, 258, 378, 382, 386, 440, 447, 460, 463, 472, 636, 701, 708, 757], "ζ = 1/2*": [-39, -15, 26, 38, 44, 48, 53, 59, 68, 80, 85, 86, 96, 106, 123, 151, 217, 226, 250, 257, 265, 376, 379, 389, 441, 450, 460, 467, 472, 634, 703, 706, 742], "ζ = 1": [-7, 22, 27, 34, 37, 44, 52, 58, 64, 69, 76, 84, 95, 106, 120, 150, 209, 235, 247, 254, 262, 377, 378, 396, 446, 458, 461, 468, 471, 633, 705, 706, 720]}, "(0, 0, ζ)": {"ζ = 0": [-56, 0, 0, 0, 41, 47, 54, 64, 67, 71, 75, 83, 91, 113, 137, 151, 200, 245, 257, 258, 287, 378, 384, 388, 439, 448, 463, 465, 467, 645, 701, 705, 763], "ζ = 1/4*": [-46, 19, 20, 36, 42, 46, 53, 59, 66, 72, 78, 83, 91, 114, 133, 151, 201, 243, 256, 258, 282, 380, 384, 388, 445, 448, 463, 465, 467, 645, 700, 702, 763], "ζ = 1/2": [-33, 28, 29, 39, 44, 51, 53, 53, 70, 71, 80, 86, 92, 114, 126, 151, 201, 241, 254, 257, 277, 382, 384, 389, 449, 451, 463, 464, 467, 644, 699, 699, 762]}}, "density_of_states": {"bin_width_cm-1": 40, "percent_of_modes": [9, 19, 12, 6, 0, 5, 10, 0, 0, 9, 0, 15, 0, 0, 0, 3, 0, 6, 3, 0], "percent_imaginary": 3.2}, "mean_frequency_cm-1": null, "zero_point_energy_meV_per_atom": null, "vibrational_entropy_J_per_K_mol_atoms": null, "isochoric_heat_capacity_J_per_K_mol_atoms": null}, "structure": {"cell": {"a": 7.763, "b": 7.684, "c": 6.874, "beta": 116.73}, "sites": [["In", "2a", 0, 0, 0], ["In", "4b", 0.0281, 0.2422, 0.5516], ["Si", "2a", 0.5291, 0, 0.1073], ["F", "2a", 0.0543, 0, 0.3566], ["F", "2a", 0.3946, 0, 0.2496], ["F", "2a", 0.6687, 0, 0.9796], ["F", "4b", 0.1719, 0.3427, 0.2835], ["F", "4b", 0.3864, 0.1563, 0.9444]], "relaxed_in": "r²SCAN+rVV10", "starting_structure": "a calculated one from the Alexandria database"}, "ground_state": {"method": "r²SCAN+rVV10", "program": "our DFT code", "energy_above_hull_meV_per_atom": 32, "magnetic_order": "none"}, "notes_on_the_results": {"notes": ["There are imaginary modes at 6 of the 6 wavevectors that were calculated. The lowest calculated mode is 56i cm⁻¹ at Γ. It has 90% of its kinetic energy on F and 10% on In. F moves furthest. So the crystal would distort at 0 K, unless zero-point motion prevents it. Heat can make such a structure stable, which harmonic phonons can't show.", "The sums over the modes don't count as values, since they need every mode to be real. With every imaginary mode, which is 3.2% of all, taken as a real one of the same size, the sums over the zone give a mean frequency of 259 cm⁻¹, a zero-point energy of 48.3 meV per atom, and at 298 K an entropy of 33.5 and a heat capacity of 20.9 J/(K·mol of atoms). The lowest gap in the spectrum runs from 163 to 200 cm⁻¹."]}, "run_times": {"this_property": ["Our DFT code, r²SCAN+rVV10 single point (11 atoms, 128 k-points): 25 s on 4 vCPUs (AMD EPYC).", "Our DFT code, r²SCAN+rVV10 single point, 161 runs: from 6 s (11 atoms, 128 k-points) to 22 s (22 atoms, 64 k-points) on 16 vCPUs, summing to 36 min.", "Our DFT code, r²SCAN DFPT permittivity and Born charges with their ground state (11 atoms, 100 k-points, further k-points of its own for the field's response): 39 s on 16 vCPUs (AMD EPYC).", "phonopy, phonon spectrum and thermal properties from given force constants (11 atoms): 3 s on 4 vCPUs (AMD EPYC).", "phonopy, phonon density of states from given force constants (11 atoms): 2 s on 4 vCPUs (AMD EPYC).", "phonopy, phonon dispersion from given force constants (11 atoms): 1 s on 4 vCPUs (AMD EPYC).", "Together these used 9.7 vCPU-hours."]}}